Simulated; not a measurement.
{"formula": "C16H18Cl2N2Pd", "space_group": "P-1", "property": "electric field gradients and quadrupole couplings", "method": {"name": "r²SCAN+rVV10", "program": "dft", "known_error": "In our tests on 74 crystals, 83 quadrupole couplings of various elements lay typically 10% from the measured ones, and within 25% four times in five, though small ones can be far off."}, "notes": ["The gradients are for atoms at rest. Vzz is the tensor's principal value of largest size. A coupling is the size of eQVzz/h, for the isotope's tabulated quadrupole moment Q (Stone, IAEA, INDC(NDS)-0833, 2021). A site's number counts its element's sites in the structure's order.", "Our tests had no ²H, and no ¹⁴N in a molecule. Where water or a CH₃, NH₃ or NH₄ group turns, a measured coupling is an average, and can be far smaller.", "The remaining notes are on the crystal's structure and ground state.", "In a crystal of molecules, the gap in r²SCAN+rVV10 was typically 35 to 45% narrower than by G₀W₀ in our tests."], "caution": "Some of these results are doubtful; see the notes after them.", "values": {"sites": {"N1": {"Vzz_1e21_V_per_m2": -3.02, "asymmetry": 0.17, "isotope": "14N", "quadrupole_coupling_size_MHz": 1.49, "highest_NQR_line_MHz": 1.18}, "N2": {"Vzz_1e21_V_per_m2": -3.88, "asymmetry": 0.08, "isotope": "14N", "quadrupole_coupling_size_MHz": 1.92, "highest_NQR_line_MHz": 1.48}, "H1": {"Vzz_1e21_V_per_m2": 2.67, "asymmetry": 0.08, "isotope": "2H", "quadrupole_coupling_size_MHz": 0.184, "highest_NQR_line_MHz": 0.142}, "H2": {"Vzz_1e21_V_per_m2": 2.74, "asymmetry": 0.07, "isotope": "2H", "quadrupole_coupling_size_MHz": 0.189, "highest_NQR_line_MHz": 0.145}, "H3": {"Vzz_1e21_V_per_m2": 2.69, "asymmetry": 0.08, "isotope": "2H", "quadrupole_coupling_size_MHz": 0.186, "highest_NQR_line_MHz": 0.143}, "H4": {"Vzz_1e21_V_per_m2": 2.9, "asymmetry": 0.06, "isotope": "2H", "quadrupole_coupling_size_MHz": 0.201, "highest_NQR_line_MHz": 0.154}, "H5": {"Vzz_1e21_V_per_m2": 2.82, "asymmetry": 0.03, "isotope": "2H", "quadrupole_coupling_size_MHz": 0.195, "highest_NQR_line_MHz": 0.147}, "H6": {"Vzz_1e21_V_per_m2": 2.79, "asymmetry": 0.03, "isotope": "2H", "quadrupole_coupling_size_MHz": 0.192, "highest_NQR_line_MHz": 0.146}, "H7": {"Vzz_1e21_V_per_m2": 2.86, "asymmetry": 0.06, "isotope": "2H", "quadrupole_coupling_size_MHz": 0.197, "highest_NQR_line_MHz": 0.151}, "H8": {"Vzz_1e21_V_per_m2": 2.81, "asymmetry": 0.02, "isotope": "2H", "quadrupole_coupling_size_MHz": 0.194, "highest_NQR_line_MHz": 0.147}, "H9": {"Vzz_1e21_V_per_m2": 2.75, "asymmetry": 0.05, "isotope": "2H", "quadrupole_coupling_size_MHz": 0.19, "highest_NQR_line_MHz": 0.145}, "H10": {"Vzz_1e21_V_per_m2": 2.68, "asymmetry": 0.01, "isotope": "2H", "quadrupole_coupling_size_MHz": 0.185, "highest_NQR_line_MHz": 0.139}, "H11": {"Vzz_1e21_V_per_m2": 2.76, "asymmetry": 0.03, "isotope": "2H", "quadrupole_coupling_size_MHz": 0.191, "highest_NQR_line_MHz": 0.145}, "H12": {"Vzz_1e21_V_per_m2": 2.73, "asymmetry": 0.04, "isotope": "2H", "quadrupole_coupling_size_MHz": 0.189, "highest_NQR_line_MHz": 0.143}, "H13": {"Vzz_1e21_V_per_m2": 2.9, "asymmetry": 0.06, "isotope": "2H", "quadrupole_coupling_size_MHz": 0.2, "highest_NQR_line_MHz": 0.153}, "H14": {"Vzz_1e21_V_per_m2": 2.77, "asymmetry": 0.07, "isotope": "2H", "quadrupole_coupling_size_MHz": 0.192, "highest_NQR_line_MHz": 0.147}, "H15": {"Vzz_1e21_V_per_m2": 2.8, "asymmetry": 0.06, "isotope": "2H", "quadrupole_coupling_size_MHz": 0.194, "highest_NQR_line_MHz": 0.148}, "H16": {"Vzz_1e21_V_per_m2": 2.9, "asymmetry": 0.07, "isotope": "2H", "quadrupole_coupling_size_MHz": 0.2, "highest_NQR_line_MHz": 0.154}, "H17": {"Vzz_1e21_V_per_m2": 2.71, "asymmetry": 0.02, "isotope": "2H", "quadrupole_coupling_size_MHz": 0.188, "highest_NQR_line_MHz": 0.142}, "H18": {"Vzz_1e21_V_per_m2": 2.82, "asymmetry": 0.02, "isotope": "2H", "quadrupole_coupling_size_MHz": 0.195, "highest_NQR_line_MHz": 0.147}, "Pd": {"Vzz_1e21_V_per_m2": null}, "C1": {"Vzz_1e21_V_per_m2": 2.96, "asymmetry": 0.17}, "C2": {"Vzz_1e21_V_per_m2": 3.18, "asymmetry": 0.22}, "C3": {"Vzz_1e21_V_per_m2": 3.19, "asymmetry": 0.34}, "C4": {"Vzz_1e21_V_per_m2": 3.29, "asymmetry": 0.06}, "C5": {"Vzz_1e21_V_per_m2": 0.52, "asymmetry": 0.51}, "C6": {"Vzz_1e21_V_per_m2": -1.78, "asymmetry": 0.96}, "C7": {"Vzz_1e21_V_per_m2": 3.07, "asymmetry": 0.39}, "C8": {"Vzz_1e21_V_per_m2": -0.79, "asymmetry": 0.85}, "C9": {"Vzz_1e21_V_per_m2": -2.43, "asymmetry": 0.57}, "C10": {"Vzz_1e21_V_per_m2": 3.52, "asymmetry": 0.23}, "C11": {"Vzz_1e21_V_per_m2": 2.95, "asymmetry": 0.13}, "C12": {"Vzz_1e21_V_per_m2": 2.81, "asymmetry": 0.2}, "C13": {"Vzz_1e21_V_per_m2": 3.93, "asymmetry": 0.03}, "C14": {"Vzz_1e21_V_per_m2": 3.1, "asymmetry": 0.97}, "C15": {"Vzz_1e21_V_per_m2": 0.38, "asymmetry": 0.81}, "C16": {"Vzz_1e21_V_per_m2": 3.15, "asymmetry": 0.14}, "Cl1": {"Vzz_1e21_V_per_m2": 19.5, "asymmetry": 0.15, "Vzz_axis": "towards a neighbouring Pd", "isotope": "35Cl", "quadrupole_coupling_size_MHz": 38.5, "highest_NQR_line_MHz": 19.3}, "Cl2": {"Vzz_1e21_V_per_m2": 17.7, "asymmetry": 0.13, "Vzz_axis": "towards a neighbouring Pd", "isotope": "35Cl", "quadrupole_coupling_size_MHz": 34.9, "highest_NQR_line_MHz": 17.5}}}, "structure": {"cell": {"a": 8.554, "b": 9.391, "c": 10.313, "alpha": 75.46, "beta": 77.09, "gamma": 82.33}, "sites": [["N", "2i", 0.188, 0.1299, 0.3586], ["N", "2i", 0.3126, 0.1371, 0.5646], ["H", "2i", 0.0419, 0.0216, 0.2886], ["H", "2i", 0.0798, 0.6115, 0.6972], ["H", "2i", 0.0676, 0.2054, 0.1947], ["H", "2i", 0.1185, 0.3937, 0.8841], ["H", "2i", 0.0924, 0.9366, 0.0843], ["H", "2i", 0.1313, 0.1126, -0.0236], ["H", "2i", 0.1184, 0.7336, 0.969], ["H", "2i", 0.2732, 0.96, -0.0377], ["H", "2i", 0.2547, 0.5056, 0.4514], ["H", "2i", 0.3212, 0.9459, 0.1949], ["H", "2i", 0.3311, 0.264, 0.0231], ["H", "2i", 0.3806, 0.5006, 0.6465], ["H", "2i", 0.3891, 0.6516, 0.0181], ["H", "2i", 0.4159, 0.0247, 0.7261], ["H", "2i", 0.4278, 0.4358, 0.2076], ["H", "2i", 0.4746, 0.2539, 0.782], ["H", "2i", 0.4483, 0.1834, 0.1482], ["H", "2i", 0.4801, 0.1188, -0.0029], ["Pd", "2i", 0.2513, 0.9637, 0.509], ["C", "2i", 0.0013, 0.5699, 0.136], ["C", "2i", 0.022, 0.4477, 0.2411], ["C", "2i", 0.1291, 0.1043, 0.2453], ["C", "2i", 0.1331, 0.6421, 0.0546], ["C", "2i", 0.1859, 1.0119, 0.0349], ["C", "2i", 0.1763, 0.3982, 0.2656], ["C", "2i", 0.2066, 0.2614, 0.3684], ["C", "2i", 0.2638, 0.0478, 0.1405], ["C", "2i", 0.272, 0.2696, 0.4848], ["C", "2i", 0.2932, 0.4013, 0.5136], ["C", "2i", 0.2863, 0.5953, 0.0815], ["C", "2i", 0.3081, 0.4748, 0.1877], ["C", "2i", 0.3642, 0.3978, 0.623], ["C", "2i", 0.3839, 0.1336, 0.668], ["C", "2i", 0.3879, 0.1598, 0.074], ["C", "2i", 0.4134, 0.2622, 0.699], ["Cl", "2i", 0.1684, 0.7803, 0.4341], ["Cl", "2i", 0.3283, 0.7893, 0.6913]], "relaxed_in": "r²SCAN+rVV10", "starting_structure": "a measured one from the Crystallography Open Database"}, "ground_state": {"method": "r²SCAN+rVV10", "program": "dft", "energy_above_hull_meV_per_atom": 185, "magnetic_order": "none"}, "notes_on_the_results": {"notes": ["In 10²¹ V/m², Vzz comes out as −9.69 (asymmetry 0.19) at Pd. That isn't given as a value, since it's what is left of large parts that cancel, on which our codes have disagreed.", "By Löwdin's projections, Cl1's p orbital along the axis of Vzz holds 1.64 electrons, and the two across it 1.96 each on average; Cl2's p orbital along the axis of Vzz holds 1.66 electrons, and the two across it 1.95 each on average. These counts move charge from anions to cations, so they compare only between sites with like neighbours, and to about 0.03 electron. In our tests such counts followed large changes of a gradient, but not always those of about 10%.", "Where the asymmetry is near 1, Vzz's sign and axis say little.", "The remaining notes are on the crystal's structure and ground state.", "Its volume ends 7% smaller and its cell's c ends 6% shorter than in the measured structure from which it began. The calculation leaves out thermal and zero-point expansion."]}, "run_times": {"this_property": ["r²SCAN+rVV10 single point with electric field gradients (78 atoms, 60 k-points): 85 s on 16 vCPUs (Intel Xeon).", "r²SCAN+rVV10 single point (78 atoms, 60 k-points): 2.0 min on 16 vCPUs (Intel Xeon).", "Together these used 55 vCPU-minutes."]}}